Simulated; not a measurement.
{"formula": "C12H16NiO2S8", "space_group": "P-1", "property": "refractive index and optical absorption", "method": {"name": "r²SCAN+rVV10 by independent particles, moved to HSE06's gap, without excitons, local fields, phonons or spin–orbit coupling", "program": "dft", "known_error": "In our tests on three crystals of molecules or rare-gas atoms the refractive index was 6 to 9% too high, partly because their relaxed cells are denser than the measured ones."}, "notes": ["The onsets rest on HSE06's gap, which is too narrow in such crystals, and leave out excitons, which lower a real edge and so take back much of that error, or reverse it. In our two tests, that gap lay 0.3 and 0.4 eV above the measured edge of absorption."], "caution": "Some of these results are doubtful; see the notes after them.", "values": {"refractive_index_at_long_wavelengths": 2.48, "electronic_permittivity": 6.16, "refractive_index_at_589_nm": 2.02, "refractive_index_at_589_nm_by_polarisation": {"at 46° from a": 1.86, "at 23° from b": 1.87, "at 22° from c": 2.31}, "birefringence_at_long_wavelengths": 1.339, "birefringence_at_589_nm": 0.452, "abbe_number": null, "onset_of_direct_absorption_at_1_per_μm_eV": 0.96, "onset_above_band_gap_eV": 0.0, "onset_of_direct_absorption_at_10_per_μm_eV": 1.02, "direct_absorption_at_589_nm_per_μm": 3.7, "efficiency_of_an_ideal_solar_cell_0.5_μm_thick_by_direct_absorption_percent": 29.6}, "structure": {"cell": {"a": 7.586, "b": 7.965, "c": 8.769, "alpha": 97.57, "beta": 113.76, "gamma": 99.7}, "sites": [["Ni", "1a", 0, 0, 0], ["H", "2i", 0.2033, 0.206, 0.5185], ["H", "2i", 0.2399, 0.9162, 0.5548], ["H", "2i", 0.253, 0.7587, 0.6816], ["H", "2i", 0.3419, 0.4013, 0.802], ["H", "2i", 0.3659, 0.3973, 0.5258], ["H", "2i", 0.4108, 0.083, 0.2844], ["H", "2i", 0.43, 0.2102, 0.8223], ["H", "2i", 0.4613, 0.3131, 0.3494], ["C", "2i", 0.0959, 0.735, 0.2249], ["C", "2i", 0.1752, 0.6942, 0.1105], ["C", "2i", 0.2799, 0.7931, 0.5749], ["C", "2i", 0.3603, 0.2791, 0.5769], ["C", "2i", 0.4339, 0.3259, 0.7684], ["C", "2i", 0.4949, 0.8038, 0.6102], ["O", "2i", 0.4784, 0.1772, 0.5378], ["S", "2i", 0.0202, 0.0984, 0.7931], ["S", "2i", 0.1079, 0.6228, 0.3868], ["S", "2i", 0.1456, 0.8079, 0.9543], ["S", "2i", 0.313, 0.5358, 0.1198]], "relaxed_in": "r²SCAN+rVV10", "starting_structure": "a measured one from the Crystallography Open Database"}, "ground_state": {"method": "r²SCAN+rVV10", "program": "dft", "energy_above_hull_meV_per_atom": 202, "magnetic_order": "none"}, "notes_on_the_results": {"notes": ["Every transition is moved up by 0.29 eV, which makes the least direct gap 0.96 eV, as in HSE06. That is also its band gap.", "The transition across r²SCAN+rVV10's least direct gap, at Γ, is weak: its Kane energy 2|p|²/m is 0.40 eV, as a mean over polarisations. The first transition at that point whose mean Kane energy is 1 eV or more lies 2.42 eV higher. But absorption is strong just above that gap, so the transition across the least direct gap doesn't describe the edge.", "Some polarisation reaches 1 per μm at 0.96 eV, and at 1.26 eV all of them do, a spread of 0.30 eV. The first polarisation lies at 42° from b and the last at 32° from c, 79° apart.", "Up to 8 eV, the mean ε₂, smoothed by 0.1 eV, has 6 peaks, of which the lowest in energy and the most prominent are 8.0 at 1.1 eV, 5.0 at 2.9 eV, 2.4 at 4.3 eV and 2.0 at 5.4 eV.", "Light of 589 nm lies above the direct gap, so the index there is the real part of a complex one, which we haven't tested and which can change fast with the wavelength. The mean index rises by 0.5247 from 656 to 486 nm, for an Abbe number of 2.0, which doesn't count, since the crystal absorbs at or near those wavelengths.", "Sunlight (AM1.5G) offers 50.7 mA/cm² above the band gap of 0.96 eV, of which a film 500 nm thick on a mirror, with no reflection at its front, absorbs 48.2. With only the radiative loss of a perfect absorber with that gap, a film's efficiency would be 29.6%.", "If this gap lies between the filled and the empty d levels of Ni, HSE06 may overstate it, since in pyrite it sets such levels over 1 eV farther apart than GW does (Zhang and Jiang, 2021, Front. Chem. 9, 747972). The onsets would then be too high, and the index too low.", "The remaining notes are on the crystal's structure and ground state.", "In our tests on crystals of molecules, so narrow a gap in r²SCAN+rVV10 was typically 40 to 50% narrower than HSE06's."]}, "run_times": {"this_property": ["HSE06 single point with band energies (39 atoms, 36 k-points, bands at 6 k-points): 24 s on 32 vCPUs (AMD EPYC).", "HSE06 single point (39 atoms, 36 k-points): 22 s on 32 vCPUs (AMD EPYC).", "r²SCAN+rVV10 single point with independent-particle optics (39 atoms, 80 k-points, 182 bands, k·p interpolation between the k-points): 59 s on 16 vCPUs (AMD EPYC).", "r²SCAN+rVV10 single point with independent-particle optics (39 atoms, 80 k-points, 1 k-point for the optics, 54 empty bands): 38 s on 16 vCPUs (AMD EPYC).", "Together these used 50 vCPU-minutes."]}}